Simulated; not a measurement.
{"formula": "Li3CeNp2S6", "space_group": "C2/m", "property": "magnetic ground state among collinear orders", "method": {"name": "r²SCAN", "program": "dft", "known_error": "On compounds of Ce, Yb and the actinides in our tests, it told rightly whether a magnet has a net moment or is an antiferromagnet in 29 of 41, and gave moments to 30 of 43 that have no magnetic order."}, "notes": ["The moments are spins alone, and a site's is that within a sphere whose radius is about 0.4 of its atom's shortest bond.", "A label such as S1 counts that element's sites, in the structure's order.", "r²SCAN leaves the 4f electron of trivalent Ce at the Fermi level, which can make an insulator a metal. A partly filled 4f shell has several states in r²SCAN, and a calculation can end in one that is up to 0.1 eV per atom above the lowest.", "A partly filled 5f shell has several states in r²SCAN, and a calculation can end in one that is up to 0.1 eV per atom above the lowest, with another gap and another ranking of the magnetic orders.", "The moments on neptunium are the spins alone, without the orbital moment, which opposes the spin and is usually as large or larger. The real moments on neptunium, and their order, may be quite different, or they may vanish.", "r²SCAN puts the filled 5f levels of neptunium too high and the empty ones too low, so the real gap may be much wider than r²SCAN's.", "The moment on Ce is the spin alone, without the orbital moment, which opposes the spin and is usually larger."], "caution": "Some of these results are doubtful; see the notes after them.", "values": {"magnetic_order": "ferromagnetic", "kind_of_order_is_decided_in_this_method": true, "net_moment_μB_per_formula_unit": 9.0, "magnetisation_T": 0.4, "site_moments_μB": {"Ce": 1.05, "Np": 3.61, "S1": -0.03, "S2": -0.03}}, "structure": {"cell": {"a": 7.02, "b": 12.164, "c": 6.609, "beta": 110.68}, "sites": [["Li", "2a", 0, 0, 0], ["Li", "4g", 0, 0.3295, 0], ["Ce", "2d", 0, 0.5, 0.5], ["Np", "4h", 0, 0.1664, 0.5], ["S", "4i", 0.2469, 0, 0.7548], ["S", "8j", 0.2468, 0.1689, 0.2462]], "relaxed_in": "r²SCAN", "starting_structure": "a calculated one from the Alexandria database"}, "ground_state": {"method": "r²SCAN", "program": "dft", "energy_above_hull_meV_per_atom": 30}, "notes_on_the_results": {"notes": ["By their coarse meshes of k-points, the list's energies can be several meV off.", "This is the lowest state found from 16 collinear starts. The list's distances and energies, per Ce or Np atom, are from rougher runs with fewer k-points, on the structure relaxed from parallel spins. With the two compared states relaxed and with the full k-points, the best other state lies 7.6 meV per Ce or Np atom higher. The list leaves out further states, from +11.9 up.", "Its bands and formation energy have no values with spin–orbit coupling, since the further runs for that didn't find the crystal's gap again, even without the coupling.", "The sizes of their spin moments in μB with the coupling, and in brackets without it, are: Ce 1.04 (1.01), Np 3.46 (3.62), net 8.72 (9.00) per formula unit."]}}